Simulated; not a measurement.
{"formula": "Zr3Ru2Ga4", "space_group": "C2/m", "property": "Bader charges", "method": {"name": "r²SCAN, with Bader's analysis of the density", "program": "our DFT code", "known_error": "In our tests on over 100 crystals, our DFT code's and VASP's mean charges of an element differed by 0.01 e in the median, and by about 0.3 e at most, in perchlorates, where our DFT code's match a calculation with all the electrons."}, "notes": ["Sites are numbered by element in the order of the structure's list, and are given only where an element's atoms differ by 0.05 e or more.", "A Bader charge is not an oxidation state: in a salt it's usually smaller, and in an alloy it also counts how the atoms share the space.", "Our own script averages the atoms' charges, and gives any maximum of the density on a bond between two like atoms of a non-metal or metalloid to those atoms.", "Electrons between the atoms, as in an electride, count as an atom's unless the density has a maximum there."], "values": {"mean_charges_e": {"Zr": 1.51, "Ru": -1.12, "Ga": -0.57}, "charges_of_unlike_sites_e": {"Ga1": -0.39, "Ga2": -0.75}, "mean_basin_volumes_Å3": {"Zr": 15.0, "Ru": 20.3, "Ga": 18.0}}, "structure": {"cell": {"a": 10.262, "b": 4.183, "c": 7.999, "beta": 113.55}, "sites": [["Zr", "2a", 0, 0, 0], ["Zr", "4i", 0.3528, 0, 0.319], ["Ru", "4i", 0.3224, 0, 0.6501], ["Ga", "4i", 0.07, 0, 0.3919], ["Ga", "4i", 0.2872, 0, 0.9374]], "relaxed_in": "r²SCAN", "starting_structure": "a calculated one from the Alexandria database"}, "ground_state": {"method": "r²SCAN", "program": "our DFT code", "energy_above_hull_meV_per_atom": 91, "magnetic_order": "none"}, "run_times": {"this_property": ["Our DFT code, r²SCAN single point with Bader charges (9 atoms, 576 k-points): 14 s on 16 vCPUs (AMD EPYC)."]}}